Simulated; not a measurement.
{"formula": "Mn2Ge", "space_group": "I4/mmm", "property": "magnetic moments under pressure", "method": {"name": "r²SCAN, from cells of slightly less and more volume with the shape and atoms relaxed, at 0 K", "program": "dft", "known_error": "In our tests of r²SCAN on three strongly magnetic metals, the net moment's fall with pressure was within 12% of the measured one in two of them, but three times too small in YFe₂, and in 29 crystals whose d ln m/d ln V was 1 or more, another meta-GGA found no magnetic order in half, and typically differed by a factor of two in the rest."}, "notes": ["r²SCAN can give V, Cr or Mn moments that are too large, or that the real metal lacks, and may then make it far too soft. In one test, on ten metals in which a third or more of the atoms were of those elements and had at least 1 μB, three bulk moduli were 24 to 43% below the measured ones, and the rest within 18%.", "The remaining notes are on the crystal's structure and ground state.", "r²SCAN can give a metal moments that are too large, or that the real one lacks, and can choose the wrong order.", "r²SCAN's large moments on Mn made several metals' volumes over 5% too large in our tests."], "caution": "The crystal's structure or ground state is in some doubt; see the notes after the results.", "structure": {"cell": {"a": 3.724, "c": 12.814}, "sites": [["Mn", "4c", 0, 0.5, 0], ["Mn", "4e", 0, 0, 0.1666], ["Ge", "4e", 0, 0, 0.3649]], "relaxed_in": "r²SCAN", "starting_structure": "a calculated one from the Alexandria database"}, "values": {"log_moment_slope_with_log_volume": 0.89, "hydrostatic_bulk_modulus_GPa": 84.0}, "ground_state": {"method": "r²SCAN", "program": "dft", "energy_above_hull_meV_per_atom": 25, "magnetic_order": "ferrimagnetic"}, "notes_on_the_results": {"notes": ["With 2% less and more volume (steps of 0.02 in ln V), and the shape and atoms relaxed, in the same magnetic order, the pressure changes by +1.78 and −1.58 GPa, which is a bulk modulus of 84.0 GPa. Each 1% of volume changes a by 0.37% and c by 0.26%.", "The integral of the spin density's size, which is 2.39 μB per atom, changes by −1.69% when squeezed and by +1.87% when stretched, so d ln m/d ln V is 0.89. The net moment changes by −0.030 and +0.056 μB per formula unit.", "The remaining notes are on the crystal's structure and ground state.", "Another structure of this formula, one built by analogy with a form of Ni₂Ge, in space group Pnma, lies 11 meV per atom below the crystal.", "In its magnetic order, a distortion shifts atoms by up to 0.02 Å, which is averaged out in the structure that is given."]}, "run_times": {"this_property": ["r²SCAN relaxation in a fixed cell, 5 runs (6 atoms, 1,125 k-points, spin-polarised): from 23 s (5 steps) to 32 s (6 steps) on 16 vCPUs (AMD EPYC), summing to 2.2 min."]}}